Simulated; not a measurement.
{"formula": "CrCoIrAl", "space_group": "F-43m", "property": "optical response and colour of a metal", "method": {"name": "r²SCAN", "program": "dft", "known_error": "In our tests on 21 metals, its reflectance near 633 nm missed the measured one by 4 percentage points in the median, but by 19 to 28 in copper, TiN and AuAl₂, and in an earlier test by 38 in VN."}, "notes": ["The spectrum is that of independent particles, without local fields or spin–orbit coupling. The free electrons' damping isn't calculated, but taken as 0.1 eV. The transitions between bands are smeared by 0.1 eV, and their lifetimes, which would smooth peaks and dips, are left out.", "A reflectance is a flat surface's at normal incidence, and the colour is that of its mirror reflection in daylight. They and ε are means over polarisations. The film is free-standing and has that mean ε, and the sunlight is AM1.5G. The sphere is far smaller than the wavelength, and a value for a range is a mean over photon energy.", "These are the figures of the magnetic order that is given, and can change much with that order. The plasma energy and colour can be far off if the moments are false.", "The lowest plasmon is taken as the first energy at which ε₁ rises through zero with an ε₂ under 2, or under 5 if that zero is sharp. The strongest peak of energy loss can lie far higher. Over 8 eV ε₁ often grazes zero, so the plasmon can be many eV wide, and another zero could have counted. Its energy hasn't been tested against measurement.", "The remaining notes are on the crystal's structure and ground state.", "r²SCAN puts the magnetic metals Cr, Fe and Co too low in energy beside many of their compounds, so one that has been made can seem unstable, most of all where that element is among its competing phases.", "r²SCAN can give a metal moments that are too large, or that the real one lacks, and can choose the wrong order."], "caution": "The crystal's structure or ground state is in some doubt; see the notes after the results.", "values": {"unscreened_plasma_energy_of_free_electrons_eV": 2.28, "lowest_plasmon_eV": 18.36, "interband_onset_eV": null, "reflectance_percent": {"450 nm": 57, "550 nm": 50, "633 nm": 48, "650 nm": 47}, "permittivity_at_633_nm": {"ε1": 19, "ε2": 17}, "interband_ε2": {"0.5 eV": 42, "0.75 eV": 16, "1 eV": 38, "1.25 eV": 18, "1.5 eV": 16, "2 eV": 18, "3 eV": 28, "5 eV": 9.2}, "colour_CIELAB": {"L*": 77, "a*": -1, "b*": -6, "C*": 6}, "sunlight_absorbed_by_an_opaque_piece_percent": 49, "daylight_through_a_10_nm_film_percent": 18, "absorption_of_a_small_sphere_in_water_um2_per_um3": {"400 to 700 nm": 6.7, "700 to 1350 nm": 4.2}, "mean_interband_ε2_from_800_to_2500_nm": 24}, "structure": {"cell": {"a": 5.876}, "sites": [["Cr", "4a", 0, 0, 0], ["Co", "4c", 0.25, 0.25, 0.25], ["Ir", "4d", 0.75, 0.75, 0.75], ["Al", "4b", 0.5, 0.5, 0.5]], "relaxed_in": "r²SCAN", "starting_structure": "a calculated one from the Open Quantum Materials Database"}, "ground_state": {"method": "r²SCAN", "program": "dft", "energy_above_hull_meV_per_atom": 72, "magnetic_order": "ferromagnetic", "kind_of_order_is_decided_in_this_method": false}, "notes_on_the_results": {"notes": ["The mean ε₁ first rises through zero at 0.45 eV, but with an ε₂ of 53 that is too damped to count as a plasmon. The lowest zero that is sharp, or has little loss, is the plasmon at 18.36 eV.", "Up to 8 eV, the mean ε₂ of the transitions between bands has local peaks of 38 at 1.0 eV, 36 at 2.6 eV and 7.1 at 7.4 eV. It is already over 1 at 0.3 eV, the lowest energy that is looked at, so no onset is given. A clear window, in which it stays under 1 just above the plasmon, is looked for only where the plasmon lies under 5 eV.", "Between 0.5 and 5 eV, a small sphere of it in water absorbs with its most prominent peak at 1.25 eV, where its cross-section for each volume is 5.4 μm² per μm³ and ε is 7.4 + 18i. By 5 eV that cross-section has risen further, to 50. The sphere's plasmon needs ε₁ near −3.5 and a small ε₂.", "The remaining notes are on the crystal's structure and ground state.", "The magnetic order is undecided, since the lowest states are too close to rank with confidence."]}, "run_times": {"this_property": ["r²SCAN single point with independent-particle optics (4 atoms, 16×16×16 k-mesh, 60 bands, k·p interpolation between the k-points, spin-polarised): 1.9 min on 4 vCPUs (Intel Xeon)."]}}